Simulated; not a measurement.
{"formula": "Ni2As", "space_group": "Cmc2_1", "property": "relaxed structure and formation energy", "method": {"name": "r²SCAN", "program": "dft", "known_error": "On compounds other than oxides and halides in our tests, it missed measured formation enthalpies by 0.06 eV per atom and volumes by 1.6% on average. Its competing phases and elements may have used any of our builds. Put on one zero, their energies agreed within 0.13 meV per atom in nine of ten, but about one magnetic run in fifty ended in another state."}, "notes": ["A learned potential took the relaxation's first steps, and DFT finished it. No distortion of lower symmetry was looked for, except any that an order of spins or orbitals brings, so the crystal may be unstable against one.", "The hull is built from a list of measured and predicted phases of these elements, in the same method. Most of those were relaxed by a learned potential and then loosely by DFT, which in a few left the potential's cell as it was.", "In our tests the cohesive energies of 22 transition metals missed by 0.4 eV per atom on average, and a compound carries its elements' errors in proportion.", "The states at the Fermi level are averaged over about 0.1 eV.", "A label such as Ni1 counts that element's sites, in the structure's order.", "The formation energy is relative to ferromagnetic fcc Ni and black As (not its usual form)."], "caution": "Some of these results are doubtful; see the notes after them.", "structure": {"cell": {"a": 3.237, "b": 15.127, "c": 5.981}, "sites": [["Ni", "4a", 0, 0.0398, 0], ["Ni", "4a", 0, 0.1697, 0.3877], ["Ni", "4a", 0, 0.3269, 0.5401], ["Ni", "4a", 0, 0.414, 0.1722], ["As", "4a", 0, 0.2018, 0.774], ["As", "4a", 0, 0.4425, 0.7986]], "relaxed_in": "r²SCAN", "before_relaxation": {"source": "a calculated one, made by putting other elements into a structure from the Materials Project or the Crystallography Open Database and relaxing it with the learned potential PET-OMat", "space_group": "Cmc2_1", "cell": {"a": 3.208, "b": 15.293, "c": 6.1}, "sites": [["Ni", "4a", 0, 0.037, 0], ["Ni", "4a", 0, 0.1704, 0.3956], ["Ni", "4a", 0, 0.3281, 0.5478], ["Ni", "4a", 0, 0.4135, 0.1774], ["As", "4a", 0, 0.2027, 0.7779], ["As", "4a", 0, 0.4425, 0.8028]]}}, "values": {"formation_energy_eV_per_atom": -0.24, "energy_above_hull_meV_per_atom": 10, "cohesive_energy_eV_per_atom": 4.3, "band_gap_eV": 0.0, "states_at_fermi_level_per_eV_per_atom": 0.34, "unenhanced_sommerfeld_coefficient_mJ_per_K2_per_mol_of_atoms": 0.79, "density_g_per_cm3": 8.72, "volume_Å3_per_atom": 12.2, "magnetic_order": "none", "dimensions_of_bonding": 3, "is_polar": true, "nearest_neighbours_Å": {"Ni–As": 2.28}, "neighbours": {"Ni1": "5 As (2 at 2.42, 2 at 2.50 and 1 at 2.80 Å) and 6 Ni (2 at 2.60, 2 at 2.64 and 2 at 2.70 Å)", "Ni2": "5 As (1 at 2.36, 2 at 2.40 and 2 at 2.62 Å) and 5 Ni (1 at 2.55, 2 at 2.63 and 2 at 2.67 Å)", "Ni3": "4 As (2 at 2.31, 1 at 2.33 and 1 at 2.35 Å) and 6 Ni at 2.55 to 2.63 Å", "Ni4": "4 As (1 at 2.28, 1 at 2.30 and 2 at 2.46 Å) and 7 Ni at 2.56 to 2.70 Å", "As1": "9 Ni at 2.31 to 2.80 Å", "As2": "9 Ni at 2.28 to 2.50 Å"}, "lowest_mixture_of_other_formulas": [{"formula": "Ni12As5", "space_group": "I4/m", "share_of_atoms": 0.691, "formation_energy_eV_per_atom": -0.224, "structure_is_by_analogy": true}, {"formula": "Ni11As8", "space_group": "P4_12_12", "share_of_atoms": 0.309, "formation_energy_eV_per_atom": -0.309, "structure_is_from": "the Materials Project"}], "energy_above_that_mixture_meV_per_atom": 10}, "notes_on_the_results": {"notes": ["Through its 4 to 5 As, each Ni shares a face with 0 to 1 Ni, edges with 5 to 12 Ni, and corners with 16 to 19 Ni (Ni–As–Ni 82 to 177°).", "Another structure of this formula, one built by analogy in space group P4/nmm, lies 33 meV per atom above the crystal.", "Not all of this formula's structures in our list were calculated, and another may lie nearer to the crystal in energy than the one that is 33 meV per atom higher.", "The relaxed crystal is itself among the listed phases, one built by analogy with a form of Pd₂As.", "No lower state came from starting with parallel spins."]}, "run_times": {"relaxation_and_ground_state": ["The learned potential PET-OMat, first guess at the structure, which DFT may not use (12 atoms): 7 s on 4 vCPUs (AMD EPYC).", "r²SCAN single point, 4 runs (12 atoms): from 17 s to 38 s (both of those: 240 k-points, spin-polarised, light settings) on 4 vCPUs, summing to 1.9 min.", "r²SCAN single point (12 atoms, 756 k-points): 35 s on 16 vCPUs (Intel Xeon).", "r²SCAN relaxation (12 atoms, 288 k-points, 5 steps): 12 s on 16 vCPUs (AMD EPYC).", "r²SCAN single point with band energies (12 atoms, 320 k-points, bands at 264 k-points): 2.4 min on 4 vCPUs (Intel Xeon Platinum 8488C).", "Together these used 30 vCPU-minutes."]}}